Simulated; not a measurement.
{"conductor": "Rh (fcc)", "boundary": "Σ3 (771)/(113)[1-10] asymmetric tilt boundary", "disorientation_deg": 60.0, "series": ["The resistance of grain boundaries in Rh (fcc): the misorientation of the (111) twin, on other planes through [1-10]", "The resistance of the Σ3 (771)/(113)[1-10] asymmetric tilt boundary in cubic conductors"], "method": "Landauer transmission at zero bias between two semi-infinite perfect crystals, from plane-wave PAW DFT in our DFT code, in r²SCAN, PBEsol and LAK (the meta-GGA of Lebeda, Aschebrock and Kümmel), all on one structure. The junction's potential comes from a slab of 129 atoms, with about 15 Å or more of each crystal, k-points that span 38 Å or more, a Gaussian smearing of 0.1 eV and no search for lower electronic states. The program then solved that slab again with Fermi–Dirac occupations at 300 K, on k-points that it chose for an error of 1% in the resistance (300 inequivalent ones in r²SCAN, where the table of runs counts the first run's). Each crystal's potential comes from a bulk run of its own. The plane waves fade out smoothly around 450 eV in r²SCAN, 360 eV in PBEsol and 570 eV in LAK. The conductance per area, G, is averaged over the electrons' energies at 300 K, with the atoms at rest, and is summed over 336 inequivalent k-points in r²SCAN, which the program refined. With G₁ and G₂ the perfect crystals' ballistic conductances, the specific resistance is 1/G − (1/G₁ + 1/G₂)/2, a formula that takes the arriving electrons' directions to be randomised. 1 fΩ m² is 10⁻¹⁵ Ω m².", "structure_found_by": "The clean boundary is flat, ordered and at 0 K. 2,146 trials on interatomic potentials, ranked by the learned potential PET-MAD, proposed its forms. r²SCAN relaxed the best in a periodic bicrystal, whose boundaries are about 13 Å apart, and this is the lowest that ended soundly, or the simplest that ties with it. It was then set between two perfect crystals at r²SCAN's lattice, which were held at the offset of that bicrystal's grains, and r²SCAN relaxed the 20 Å between them again, in a slab with about 7 Å or more of each.", "tests": "On 15 ordered grain boundaries in 11 conductors, 25 Å of each crystal in the slab changed the resistance by at most 0.5%. Relaxing a region about 10 Å thicker around each of those boundaries changed its resistance by at most 2%. As a second code, SIESTA with TBtrans repeated 200 of our smaller ordered boundaries in PBEsol, on the same structures and by the same formula. Of those, 95 had a guest, and 183 were drawn at random. It gave no result on 2 more. Our DFT code's whole resistance differed from SIESTA's by a median 1.3%, and by at most 20%.", "lab_check": "This method missed its lab check. As a share of what measured polycrystals show for each boundary crossed, which is itself uncertain by up to twofold, the median resistance of clean coincidence boundaries was about 90% in Al, 20% in Cu and 20% in Ni. Against less certain measurements it was about 50% in Au and 80% in Mo. Aluminium's coherent twin resisted 9 times as much as in its one measurement, in each of two programs. Earlier studies by this method missed too, as real boundaries in bulk metals resisted more than the calculated ones.", "results": {"r²SCAN": {"specific_resistance_fOhm_m2": 0.238, "conductance_per_fOhm_m2": 1.5, "perfect_crystal's_ballistic_conductance_per_fOhm_m2": {"lower grain": 2.31, "upper grain": 2.36}, "percent_of_channels_reflected": {"lower grain": 35.1, "upper grain": 36.4}, "percent_that_must_reflect_for_want_of_a_channel_at_the_same_wavevector_of_this_cell": {"lower grain": 3.0, "upper grain": 5.0}, "program's_estimate_of_the_k_sum's_error_in_the_conductance_percent": 0.8}, "PBEsol": {"specific_resistance_fOhm_m2": 0.246, "conductance_per_fOhm_m2": 1.478, "perfect_crystal's_ballistic_conductance_per_fOhm_m2": {"lower grain": 2.3, "upper grain": 2.35}, "percent_of_channels_reflected": {"lower grain": 35.6, "upper grain": 37.0}, "percent_that_must_reflect_for_want_of_a_channel_at_the_same_wavevector_of_this_cell": {"lower grain": 3.0, "upper grain": 5.0}, "program's_estimate_of_the_k_sum's_error_in_the_conductance_percent": 0.8}, "LAK": {"specific_resistance_fOhm_m2": 0.227, "conductance_per_fOhm_m2": 1.538, "perfect_crystal's_ballistic_conductance_per_fOhm_m2": {"lower grain": 2.34, "upper grain": 2.38}, "percent_of_channels_reflected": {"lower grain": 34.3, "upper grain": 35.5}, "percent_that_must_reflect_for_want_of_a_channel_at_the_same_wavevector_of_this_cell": {"lower grain": 3.0, "upper grain": 5.0}, "program's_estimate_of_the_k_sum's_error_in_the_conductance_percent": 0.8}}, "range_across_methods_as_percent_of_their_mean": 7.9, "resistivity_that_one_such_boundary_across_a_line_every_10_nm_would_add_uOhm_cm": {"r²SCAN": 2.38, "PBEsol": 2.46, "LAK": 2.27}, "copper_calculated_likewise": {"boundary": "Σ3 (771)/(113)[1-10] asymmetric tilt boundary", "specific_resistance_fOhm_m2": {"r²SCAN": 0.0963, "PBEsol": 0.095, "LAK": 0.1}, "this_boundary's_over_that": {"r²SCAN": 2.5, "PBEsol": 2.6, "LAK": 2.3}}, "the_boundary": {"about": "In r²SCAN, for the clean boundary in the periodic bicrystal. A bond joins atoms within 3.24 Å. An atom is disturbed if its neighbours lie, as a root mean square, over a tenth of the shortest bond from their places in either grain.", "lattice_constants_A": [3.801, 3.801, 3.801], "energy_J_m2": 0.816, "excess_volume_A3_per_A2": 0.18, "repeat's_area_A2": 35.9, "the_boundary's_plane_is": "no mirror or glide plane", "disturbed_atoms_per_nm2": 27.8, "net_bonds_missing_per_nm2": 11.1, "shortest_distances_A": {"bicrystal": {"Rh–Rh": 2.57}, "bulk": {"Rh–Rh": 2.69}}}, "its_electrons": {"method": "r²SCAN", "percent_reflected_at_0.15_eV_below_the_Fermi_level_at_it_and_0.15_eV_above": [36, 36, 35], "least_and_most_Bader_charge_e": {"between_the_crystals": {"Rh": [-0.03, 0.03]}, "in_the_lower_crystal": {"Rh": 0.0}}}, "structure": {"repeat_in_the_plane_A": [[2.6874, 0.0, 0.0], [-1.3437, 13.3699, 0.0]], "lower_crystal": {"fills_the_heights_below_A": 3.097, "vectors_A": [[-2.6874, 0.0, 0.0], [-1.3437, -13.3699, 0.0], [0.0, -3.7814, 0.382]], "atoms_A": [["Rh", 0.0, 13.37, 6.344]]}, "atoms_between_A": [["Rh", 1.344, 3.516, 3.289], ["Rh", 0.0, 13.101, 3.661], ["Rh", 0.0, 9.316, 4.037], ["Rh", 0.0, 5.544, 4.451], ["Rh", 0.0, 1.762, 4.814], ["Rh", 1.344, 11.347, 5.19], ["Rh", 1.344, 7.563, 5.577], ["Rh", 1.344, 3.78, 5.969], ["Rh", 1.344, 0.009, 6.325], ["Rh", 0.0, 9.589, 6.705], ["Rh", 0.0, 5.793, 7.128], ["Rh", 0.0, 2.032, 7.49], ["Rh", 1.344, 11.635, 7.849], ["Rh", 1.344, 7.811, 8.239], ["Rh", 1.344, 4.044, 8.677], ["Rh", 1.344, 0.308, 9.015], ["Rh", 0.0, 9.86, 9.344], ["Rh", 0.0, 6.03, 9.829], ["Rh", 0.0, 2.347, 10.208], ["Rh", 1.344, 11.882, 10.489], ["Rh", 1.344, 8.053, 10.835], ["Rh", 1.344, 4.429, 11.528], ["Rh", 1.344, 0.524, 11.654], ["Rh", 0.0, 10.04, 11.971], ["Rh", 0.0, 2.536, 12.843], ["Rh", 0.0, 7.355, 12.953], ["Rh", 1.344, 12.022, 13.113], ["Rh", 0.0, 4.936, 13.978], ["Rh", 1.344, 9.415, 14.163], ["Rh", 1.344, 0.635, 14.264], ["Rh", 1.344, 6.971, 15.229], ["Rh", 0.0, 11.443, 15.328], ["Rh", 0.0, 2.605, 15.407], ["Rh", 1.344, 4.62, 16.385], ["Rh", 0.0, 9.005, 16.437], ["Rh", 0.0, 0.11, 16.494], ["Rh", 0.0, 6.612, 17.578], ["Rh", 1.344, 11.037, 17.604], ["Rh", 1.344, 2.15, 17.629], ["Rh", 0.0, 4.187, 18.712], ["Rh", 1.344, 8.622, 18.741], ["Rh", 0.0, 13.068, 18.76], ["Rh", 0.0, 1.736, 19.894], ["Rh", 1.344, 6.196, 19.875], ["Rh", 0.0, 10.644, 19.895], ["Rh", 1.344, 3.762, 21.023], ["Rh", 0.0, 8.215, 21.037], ["Rh", 1.344, 12.669, 21.047], ["Rh", 0.0, 5.782, 22.167], ["Rh", 1.344, 10.237, 22.179], ["Rh", 1.344, 1.327, 22.179]], "upper_crystal": {"fills_the_heights_above_A": 22.755, "vectors_A": [[2.6874, 0.0, 0.0], [-1.3437, 4.4566, 0.0], [-1.3437, 2.0257, 1.1459]], "atoms_A": [["Rh", 0.0, 13.075, 18.744]]}}, "run_times": ["r²SCAN relaxation between two leads, in our DFT code (87 atoms): 12 s on one H200.", "r²SCAN transmission in our DFT code (129 atoms): 662 s on one H200.", "PBEsol transmission in our DFT code (129 atoms): 471 s on one H200.", "LAK transmission in our DFT code (129 atoms): 2,222 s on one H200."]}